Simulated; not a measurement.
{"formula": "BiScO4", "space_group": "Cmmm", "property": "point defect", "of": {"defect": "Bi vacancy"}, "method": {"name": "r²SCAN supercell at one k-point, searched from several starting structures in PBEsol, corrected for its size, and set against HSE06's band edges", "program": "VASP 6.6.1, with our DFT code for the band edges and the permittivity, and pydefect 0.10.1 for the correction", "known_error": "This sort of defect wasn't checked systematically, but donors' levels deeper than 0.1 eV were 0.4 eV from measured ones on average, and anion vacancies' 0.6 eV; formation energies were 0.5 eV off for Schottky and Frenkel pairs, nearly all in halides, and a like calculation of neutral oxygen vacancies was 0.8 eV off."}, "notes": ["Charges from +3 to −5 were calculated, in a supercell of 72 atoms whose images lie 9.7 Å apart. There, at one mean-value k-point, away from Γ, VASP relaxed 76 defect structures with PBEsol, and then, with r²SCAN, the best at each charge that the defect held. A relaxation stops, often at its first step in the second functional, once it is predicted to gain under 4 meV more in the first or 8 meV in the second, and that gain is counted. One that runs out of steps may have up to 50 meV left. The size correction (after Kumagai and Oba) uses a static permittivity of 16.5 to 17.6 by axis.", "Only the nearest neighbours are listed, so longer bonds may be left out."], "caution": "Some of these results are doubtful; see the notes after them.", "values": {"stable_charges": null, "transition_levels": null, "formation_energy_with_fermi_level_at_valence_band_top_eV": null, "formation_energy_with_fermi_level_in_mid_gap_eV": null}, "structure": {"cell": {"a": 6.735, "b": 6.992, "c": 3.282}, "sites": [["Bi", "2a", 0, 0, 0], ["Sc", "2c", 0.5, 0, 0.5], ["O", "4g", 0.3059, 0, 0], ["O", "4j", 0, 0.1952, 0.5]], "relaxed_in": "r²SCAN", "starting_structure": "a calculated one from the Alexandria database"}, "ground_state": {"method": "r²SCAN", "program": "our DFT code", "energy_above_hull_meV_per_atom": 22, "magnetic_order": "none"}, "notes_on_the_results": {"notes": ["The band edges are HSE06's, by our DFT code, 1.7 eV apart. Aligned by the mean electrostatic potential, HSE06's valence-band top lies 0.81 eV below r²SCAN's, and its conduction-band bottom 0.26 eV above r²SCAN's, whose gap is 0.67 eV with the supercell's settings. These values leave out spin–orbit coupling, which widens the ground state's gap by 0.04 eV. Unless it is said below, a deep level stays put while those edges move, so its depth changes by that edge's shift.", "The defect's levels aren't settled, since at a charge of +3 a run didn't finish or didn't settle.", "The study goes on without counting those runs of the defect, so none of the numbers below is settled. As the Fermi level rises through the gap, the defect's charge goes from +3 to +2, then 0. (+3/+2) lies 0.31 eV above the valence-band top and 1.44 eV below the conduction-band bottom. (+2/0) isn't settled: at a charge of +1, a further electron may well be held like the one before it, but this method can't show by how much. Whatever that state's energy, the charges +2 and 0 cross 1.63 eV above the valence-band top and 0.11 eV below the conduction-band bottom. The charge of 0 may not be stable at all, since the state at a charge of +1 may lie lower.", "At a charge of 0, with one unpaired electron and 67% of the atoms' spin on two O, one O atom nearby moves 2.7 Å, into the empty site, and then has 2 O at 1.38 to 1.41 Å. At a charge of +2, with one unpaired electron and 57% of the atoms' spin on two O, one O atom nearby moves 2.0 Å, into the empty site, and then has 2 O at 1.33 to 1.36 Å, while one other O atom moves 1.8 Å, and 5 atoms have between them formed 3 O–O bonds of 1.25 to 1.36 Å. At a charge of +3, one O atom nearby moves 1.9 Å, and then has 2 O at 1.35 Å, while one other O atom moves 1.4 Å towards the site, and 5 atoms have between them formed 3 O–O bonds of 1.28 to 1.35 Å.", "Formation energy, not settled: 3.87 eV with the Fermi level in mid-gap (1.81 eV at the valence-band top and 5.39 eV at the conduction-band bottom), with a chemical potential, counted from the element at 0 K, of −3.30 eV for Bi, in equilibrium with solid BiO₂ from the Materials Project. By these energies the crystal can't form from O₂ at 1000 K and 1 bar (−1.10 eV for O), so, of the growths that its competing phases allow, the one that needs the least of that gas is taken, whether or not it is the best. These energies put the crystal 20 meV per atom above its competing phases of other formulas, which is within the functional's error, so it is taken as level with them, which narrows the chemical potentials' range or fixes them.", "At a charge of +3 the defect can capture an electron from the conduction-band bottom, which frees 1.44 eV. Its luminescence isn't settled, since its levels aren't, so these numbers are only for information. The atoms then move, by 5.5 amu^½ Å in mass-weighted distance, and give 0.94 eV to phonons, so the emission peaks at 0.50 eV. Of that relaxation, 0.06 eV is the correction for the cell's size, mostly for the ions' polarisation beyond it. The motion and its forces are only those within the cell. By the forces that set off that motion, the phonons' mean energy is 44 meV, and so the Huang–Rhys factor is 21. That makes the band 0.48 eV wide at half its height in the cold, and 0.58 eV at 300 K. The two states' parabolas cross 0.07 eV up, which is the classical barrier to capture without light. Any error in HSE06's gap passes into these energies.", "At a charge of +3 at least one starting structure didn't settle, or rearranged the whole cell, and is left out. At a charge of −3 or above, the vacancy's holes can bond the anions around it in many ways. So further starting structures brought those anions together, or moved one towards the empty site. The most promising new structures, if any, were also relaxed in r²SCAN, and count where it finds them clearly lower. A still lower one isn't ruled out.", "These further numbers aren't settled. By r²SCAN's own states, at +3, +2, +1, 0, −1, −2, −3, −4 and −5, (+2/+1) lies 0.65 eV inside the conduction band.", "The remaining notes are on the crystal's structure and ground state.", "At its size, the gap in r²SCAN is typically 20 to 40% too narrow, by our tests, and can be under half the real one."]}, "run_times": {"this_property": ["Our DFT code, r²SCAN single point (6 atoms, 128 k-points): 5 s on 4 vCPUs (AMD EPYC).", "Our DFT code, HSE06 single point with band energies (6 atoms, 216 k-points, bands at 1 k-point): 31 s on 16 vCPUs (AMD EPYC).", "Our DFT code, r²SCAN single point with band energies (6 atoms, 216 k-points, bands at 4 k-points): 6 s on 4 vCPUs (AMD EPYC).", "Our DFT code, r²SCAN DFPT Γ-point phonons, permittivity and Born charges with their ground state (6 atoms, 512 k-points, further k-points of its own for the field's response): 42 s on 16 vCPUs (AMD EPYC).", "pydefect, finite-size charge corrections, 84 runs: 2 to 3 s each on 4 vCPUs, summing to 3.1 min.", "Its runs, timed or not, include those on the perfect crystal, and any on an element, but not those behind its hull of competing phases."]}}